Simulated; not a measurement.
{"formula": "MgHfWO6", "space_group": "P4_2nm", "property": "elastic stiffness", "method": {"name": "r²SCAN, from the stresses under strains of about 1% with the atoms relaxed, at 0 K", "program": "dft", "known_error": "In our tests of r²SCAN on semiconductors and insulators without moments, the bulk modulus was typically 6% from the measured one (167 crystals), and the shear modulus 4%, mostly too high (57)."}, "notes": ["The constants are the independent ones, in Voigt's notation, with x along a and y in the plane of a and b.", "The first three moduli are a polycrystal's, as Hill's means of Reuss's and Voigt's bounds, and they give the sound speeds and the Debye temperature. The hydrostatic bulk modulus is a single crystal's, in the limit of zero pressure. The minimum conductivity is Cahill's estimate of what vibrations alone would carry in the same solid fully disordered, at high temperature, and isn't the crystal's.", "An elastically stable crystal can still have unstable vibrations.", "The values leave out spin–orbit coupling.", "The remaining notes are on the crystal's structure and ground state.", "The gap in r²SCAN is typically 20 to 30% too narrow, by our tests."], "structure": {"cell": {"a": 4.739, "c": 9.233}, "sites": [["Mg", "2a", 0, 0, 0], ["Hf", "2a", 0, 0, 0.3316], ["W", "2a", 0, 0, 0.6671], ["O", "4c", 0.1904, 0.1904, 0.5132], ["O", "4c", 0.1922, 0.1922, 0.8213], ["O", "4c", 0.2121, 0.2121, 0.17]], "relaxed_in": "r²SCAN", "starting_structure": "a calculated one from the Alexandria database"}, "values": {"bulk_modulus_GPa": 185, "shear_modulus_GPa": 94.9, "young_modulus_GPa": 243, "poisson_ratio": 0.28, "elastically_stable": true, "elastic_constants_GPa": {"C11": 250, "C12": 163, "C13": 116, "C33": 392, "C44": 89.8, "C66": 180}, "density_g_per_cm3": 7.73, "hydrostatic_bulk_modulus_GPa": 184, "bulk_modulus_bounds_GPa": [184, 187], "shear_modulus_bounds_GPa": [84.7, 105], "universal_anisotropy_index": 1.2, "bulk_over_shear_modulus": 1.95, "young_moduli_along_x_y_z_GPa": [139, 139, 327], "linear_compressibilities_along_x_y_z_per_TPa": [2.05, 2.05, 1.34], "longitudinal_sound_speed_km_per_s": 6.35, "transverse_sound_speed_km_per_s": 3.5, "mean_sound_speed_km_per_s": 3.9, "debye_temperature_K": 515, "minimum_lattice_thermal_conductivity_W_per_m_K": 1.5}, "ground_state": {"method": "r²SCAN", "program": "dft", "energy_above_hull_meV_per_atom": 66, "magnetic_order": "none"}, "run_times": {"this_property": ["r²SCAN relaxation in a fixed cell for the elastic constants, 5 runs (18 atoms, 100 k-points): from 11 s (3 steps) to 26 s (6 steps) on 16 vCPUs (AMD EPYC), summing to 1.7 min."]}}